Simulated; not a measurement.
{"formula": "LaRu4Sb12", "space_group": "Im-3", "property": "the elastic constants, and the bulk, shear and Young's moduli, in a hybrid", "method": {"name": "small strains in a hybrid, starting from the crystal as relaxed in B3LYP", "program": "dft", "run_in": "B3LYP", "as_run": ["The DFT code strained the relaxed crystal in B3LYP. Its stresses are corrected for a coarse k-mesh by runs of r²SCAN. r²SCAN has next to no gap there, so a second coarse mesh checks that correction. With unscreened exchange a metal's shear constants may be further off."], "in_general": "The crystal is strained slightly along each independent direction, in the hybrid that relaxed it and its own magnetic order. Each cell's atoms are relaxed on a coarse k-mesh, and r²SCAN's change of stress on a fine one corrects for that, except in a magnetic or correlated insulator, or where a strain nearly closes r²SCAN's gap. The moduli are Hill's means at 0 K. The DFT code relaxes the crystal and each strained cell's atoms, and gives the stresses. Our own scripts combine them and fit the constants.", "caveats": ["Those differ slightly, which adds to the error of any difference between the runs, and can by itself fail a check."]}, "caution": "Some of these results are doubtful; see the notes after them.", "structure": {"cell": {"a": 9.446}, "sites": [["La", "2a", 0, 0, 0], ["Ru", "8c", 0.25, 0.25, 0.25], ["Sb", "24g", 0, 0.1575, 0.3414]], "relaxed_in": "B3LYP", "starting_structure": "a calculated one from the Materials Project"}, "values": {"bulk_modulus_in_GPa": 93, "shear_modulus_in_GPa": 51, "Young's_modulus_in_GPa": 130}, "notes_on_the_results": {"notes": ["The DFT code strained the relaxed crystal in B3LYP. Its stresses are corrected for a coarse k-mesh by runs of r²SCAN. r²SCAN has next to no gap there, so a second coarse mesh checks that correction. With unscreened exchange a metal's shear constants may be further off.", "Elastic constants in GPa (atoms relaxed under strains of about 2%): C₁₁ = 189, C₁₂ = 44.5, C₄₄ = 40.5.", "A polycrystal, by Hill's mean: bulk modulus 92.8 GPa, shear modulus 51.2 GPa, Young's modulus 130 GPa, Poisson's ratio 0.27.", "With 27 k-points on the coarse mesh in place of 8, the bulk and shear moduli are 92.8 and 49.8 GPa, and single strains' stiffnesses move by up to 4%.", "Held at B3LYP's lattice and not its own, and with its atoms relaxed, r²SCAN gives a bulk modulus of 87.3 GPa and a shear modulus of 52.9 GPa."], "on_the_method": {"caveats": ["With 27 k-points on the coarse mesh in place of 8, the bulk and shear moduli are 92.8 and 49.8 GPa, and single strains' stiffnesses move by up to 4%."]}}, "run_times": {"this_calculation": ["r²SCAN relaxation in a fixed cell for the elastic constants, 3 runs (17 atoms, 7×7×7 k-mesh): from 61 s (4 steps) to 4.5 min (5 steps) on 16 vCPUs, summing to 8.0 min.", "B3LYP relaxation in a fixed cell for the elastic constants, 2 runs (17 atoms, 2×2×2 k-mesh, 4 steps): 5.4 to 5.7 min each on 16 vCPUs (Intel Xeon).", "r²SCAN single point for the elastic constants, 4 runs (17 atoms): from 9 s (2×2×2 k-mesh) to 11 s (3×3×3 k-mesh) on 4 vCPUs (Intel Xeon), summing to 39 s.", "r²SCAN single point for the elastic constants, 2 runs (17 atoms, 7×7×7 k-mesh): 29 to 59 s each on 16 vCPUs.", "B3LYP single point for the elastic constants, 2 runs (17 atoms, 3×3×3 k-mesh): 2.1 to 3.8 min each on 16 vCPUs.", "Together these used 7.1 vCPU-hours."]}}